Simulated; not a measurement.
{"step": "acac* + HCOOH* → Hacac* + HCOO*", "abbreviations": {"Hacac": "acetylacetone (enol), C5H8O2", "acac": "acetylacetonate, C5H7O2"}, "face": "Cu(111)", "about": "Part of a network of reactions for the thermal atomic layer deposition of Cu on itself. The slab was cut from the crystal at rev-vdW-DF2's lattice (a = 3.608 Å), and is 6.2 Å thick, with its lowest 50% of atoms held. In rev-vdW-DF2's tests of this slab with Cl, CO and an adatom, a finer k-mesh than the energies' moved an energy of adsorption by up to 0.02 eV (1.4%), a wider cell (where the site was the same) by 0.03 eV (2.2%), and more held layers by 0.04 eV (3.0%), where the percentages are of those energies' mean size.", "method": "Plane-wave PAW DFT in our DFT code. rev-vdW-DF2 made the structures and vibrations, from starts that learned potentials proposed, and r²SCAN+rVV10, optB88-vdW and RPBE are single points on those structures. optB88-vdW is close kin to rev-vdW-DF2, so their agreement shows little, and RPBE has no dispersion, so it binds large fragments too weakly. A star marks what is adsorbed. Each fragment is alone in its cell on a clean face, where a film that grows is crowded and rough. Energies are electronic, with no zero-point energy unless they say so. The slab is Cu100, with its lowest 50 atoms held, in a cell of 1.41 nm² by 22.5 Å, with a dipole correction. Its k-mesh is 2×2 shifted for structures and 3×3 shifted for energies, which are extrapolated from a Gaussian smearing of 0.2 eV. Each energy had a search for lower electronic states. rev-vdW-DF2's also tested for a magnet, and the other methods have spin only where it found one. Wavenumbers are with the slab held still, so by the reduced mass the stretch of a bond to one of its atoms is too low, by up to about half where that atom is much the lighter. Reactants and products are each at their lowest found, and apart, from runs that aren't among those timed here. Atoms count as bonded within 1.22 times the sum of their covalent radii plus 0.1 Å, and hollows of different stacking aren't told apart.", "search": "The learned potential PET-MAD began 18 scans and 40 guesses with the bonds half made, and refined the lowest, which it also tried at 24 other places. Another learned potential climbed from 32 copies of the lowest tops. DFT tried 3 of the lowest paths, and a lower one may exist. Moves between sites and conformers are taken to be faster than the step. One calculator jumped between all these structures, which is the likely cause of any warning on its trajectory's energy.", "known_errors": ["Against 15 barriers of small molecules on Ru, Rh, Ir and NiAl, derived from measurements (three are those of functionals that match molecular beams, one of them RPBE), the mean absolute error was 0.41 eV (46% of the mean size) in rev-vdW-DF2, 0.50 (55%) in r²SCAN+rVV10, 0.35 (39%) in optB88-vdW and 0.16 (18%) in RPBE. On average rev-vdW-DF2 put the 7 from the gas 0.56 eV (77%) too low, the 5 splittings on the surface 0.29 eV (31%) too low and the 3 recombinations 0.28 eV (22%) too high. In rev-vdW-DF2, 29 differences between them of over 0.2 eV (0.87 on average) were 58% off, and 86% had the right sign. So rev-vdW-DF2 missed our pass mark (0.2 eV and 25%, with differences under 50% off and 85% right in sign). RPBE met it. Trends between faces are barely tested. No measured case had a halogen, a precursor or a large ligand, or was on Mo or a silicide.", "A random 162 steps were searched again on PET-MAD alone, about three times as hard and from another seed. In rev-vdW-DF2 its top was over 0.1 eV lower (about 14% of a typical barrier) in 24, and that much higher in 11. Only 10 of the lower ones were converged saddles that lead to the products, and those were at most 0.5 eV lower.", "As a test of the program alone, VASP made r²SCAN+rVV10 single points on the same structures for 1099 steps of smaller fragments without spin. Its barriers differed from our DFT code's by a mean 0.004 eV (0.6% of their mean size), and by at most 0.03."], "outcome": "On the lowest proposed path DFT found no saddle, and its start relaxed straight to the products. The top is no stationary point: DFT relaxed it with its reacting coordinates held where PET-MAD's path was highest, and with springs on any other bond within the adsorbate that was about to part. Its distances from the slab were held too, as a first relaxation slid away from that point or was otherwise unsound.", "top_above_the_reactants_eV": {"r²SCAN+rVV10": -0.11, "optB88-vdW": 0.04, "RPBE": 0.68}, "reaction_energy_eV": {"rev-vdW-DF2": -0.46, "r²SCAN+rVV10": -0.34, "optB88-vdW": -0.48, "RPBE": -0.57, "range": "0.23 eV, 50% of their mean size (0.14 eV without RPBE)", "signs": "agree"}, "rates": {"about": "By transition-state theory, at kT/h over the highest in free energy of the top and the two sides, with no tunnelling, diffusion or count of equivalent paths. Where two fragments meet, a constant is per site, and is to be multiplied by both coverages. The adsorbate's atoms vibrate harmonically on a rigid slab, with imaginary modes and those under 50 cm⁻¹ raised to that, which understates the entropy of what is loosely bound.", "°C": [200, 300, 400], "forward": {"rev-vdW-DF2_zero_point_change_to_the_top_eV": -0.09, "rev-vdW-DF2_prefactor_over_the_top_at_300_°C_per_s": "2.8e+10", "log10_rate_constant_per_s": {"rev-vdW-DF2": [11.4, 11.2, 11.0], "r²SCAN+rVV10": [12.6, 12.2, 11.9], "optB88-vdW": [11.0, 10.9, 10.8], "RPBE": [4.2, 5.3, 6.0], "range": [8.4, 6.9, 5.9], "range_without_RPBE": [1.6, 1.3, 1.1]}}, "backward": {"rev-vdW-DF2_zero_point_change_to_the_top_eV": -0.09, "rev-vdW-DF2_prefactor_over_the_top_at_300_°C_per_s": "3.1e+10", "log10_rate_constant_per_s": {"rev-vdW-DF2": [6.5, 7.2, 7.7], "r²SCAN+rVV10": [9.0, 9.3, 9.5], "optB88-vdW": [6.0, 6.8, 7.3], "RPBE": [-1.9, 0.3, 1.8], "range": [10.9, 9.0, 7.7], "range_without_RPBE": [3.0, 2.5, 2.2]}}}, "in_rev-vdW-DF2": {"apart": {"acac*": "O to 2 Cu (×2)", "HCOOH*": "O to 1 Cu", "Hacac*": "no bond to the slab", "HCOO*": "O to 1 Cu (×2)"}, "along_the_path": {"top": {"eV_against_the_top_on_the_structures_mesh": 0.0, "parting_O18–H19_Å": 1.16, "forming_O6–H19_Å": 1.26, "bonded": "O to 1 Cu (×4); C to 1 Cu"}, "after": {"eV_against_the_top_on_the_structures_mesh": -0.54, "parting_O18–H19_Å": 2.46, "forming_O6–H19_Å": 1.03, "bonded": "O to 1 Cu (×2)"}}, "at_the_top": {"bonds_to_the_slab_Å": {"O6–Cu(s)": [2.21], "C7–Cu(s)": [2.3], "O14–Cu(s)": [2.08], "O15–Cu(s)": [2.06], "O18–Cu(s)": [2.1]}, "own_bonds_Å": {"C1–C5": 1.5, "C5–O6": 1.3, "C5–C7": 1.41, "C7–C9": 1.44, "C9–C10": 1.51, "C9–O14": 1.27, "O15–C16": 1.23, "C16–O18": 1.31, "O6–H19": 1.26, "O18–H19": 1.16}, "bader_charge_e": -0.76, "bader_charges_e": {"C1": -0.0, "C5": 0.69, "O6": -1.17, "C7": -0.13, "C9": 0.79, "C10": -0.01, "O14": -1.15, "O15": -1.14, "C16": 1.59, "O18": -1.17}, "work_function_eV": {"clean": 5.04, "with_it": 4.02}, "d_band_centre_of_the_bonded_atoms_when_clean_eV": -2.45, "largest_move_of_a_slab_atom_Å": 0.14, "wavenumbers_cm-1": "349i 44 66 80 113 122 131 142 161 174 179 186 205 217 245 259 287 362 377 472 499 527 566 638 808 834 896 913 961 967 983 994 1005 1130 1175 1220 1256 1335 1338 1341 1387 1390 1410 1412 1429 1448 1476 1518 1632 2911 2912 2947 2969 2977 3023 3024 3068", "structure_Å": "C1 0.00 0.00 2.94; H2 0.03 -1.08 2.74; H3 0.08 0.15 4.03; H4 0.87 0.49 2.47; C5 -1.28 0.63 2.48; O6 -1.20 1.92 2.26; C7 -2.45 -0.16 2.42; H8 -2.31 -1.19 2.75; C9 -3.80 0.32 2.41; C10 -4.87 -0.56 2.99; H11 -5.86 -0.30 2.58; H12 -4.66 -1.63 2.83; H13 -4.91 -0.39 4.08; O14 -4.12 1.50 2.04; O15 -4.82 4.38 2.14; C16 -3.81 3.95 2.70; H17 -3.84 3.66 3.77; O18 -2.64 3.82 2.12; H19 -2.06 2.84 2.32; Cu(s) -1.08 1.94 0.05; Cu(s) -2.40 -0.35 0.12; Cu(s) -3.73 1.90 0.04; Cu(s) -5.01 4.20 0.09; Cu(s) -2.42 4.18 0.06"}}, "notes": ["Whatever has over nine atoms other than H is in a wider cell than the rest. Each energy is taken against its own cell's clean slab.", "In r²SCAN+rVV10 the top lies below the reactants or the products, so the barrier is only the rise to the higher of those."], "run_times": ["a search for a fragment's poses with the learned potential PET-MAD (114 atoms): 1,574 s on 16 vCPUs (Intel Xeon).", "a search for a step's saddles with the learned potential PET-MAD (119 atoms): 1,566 s on 16 vCPUs (AMD EPYC).", "rev-vdW-DF2 search for a saddle and its ends in our DFT code, with the learned potential PET-MAD choosing the steps, 3 runs (119 atoms): 866 to 5,429 s each on 16 vCPUs (AMD EPYC, Intel Xeon).", "rev-vdW-DF2 relaxation of a slab in our DFT code (100 atoms): 52 s on 16 vCPUs (AMD EPYC).", "rev-vdW-DF2 single point on a slab in our DFT code, with a search for lower electronic states, 3 runs (100 to 119 atoms): 53 to 770 s each on 16 vCPUs (AMD EPYC, Intel Xeon).", "r²SCAN+rVV10 single point on a slab in our DFT code, with a search for lower electronic states, 2 runs (100 to 119 atoms): 388 to 406 s each on 16 vCPUs (Intel Xeon).", "optB88-vdW single point on a slab in our DFT code, with a search for lower electronic states, 2 runs (100 to 119 atoms): 138 to 147 s each on 16 vCPUs (Intel Xeon).", "RPBE single point on a slab in our DFT code, with a search for lower electronic states, 2 runs (100 to 119 atoms): 48 to 343 s each on 16 vCPUs (AMD EPYC, Intel Xeon).", "searches for saddles and their ends with a learned potential, and not DFT (119 atoms): 20 s on one shared H100.", "rev-vdW-DF2 relaxation of a held top in our DFT code, with the learned potential PET-MAD choosing the steps, 2 runs (119 atoms): 143 to 317 s each on 16 vCPUs (Intel Xeon).", "rev-vdW-DF2 force constants of an adsorbate by finite differences in our DFT code, 4 runs (119 atoms): 889 to 2,963 s each on 16 vCPUs (AMD EPYC, Intel Xeon)."]}